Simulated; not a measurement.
{"formula": "NiZn", "space_group": "P4/mmm", "property": "surface energy and work function", "of": {"face": "(1 0 0)", "termination": "half a plane of Ni, with Zn at 1.35 Å beneath it as cut"}, "method": {"name": "r²SCAN on a slab", "program": "dft", "known_error": "In our r²SCAN tests, work functions were 0.2 eV too low on average and up to 0.7 (37 faces of 16 crystals), and five elements' mean surface energies within 21% of measurement; compounds' are untested."}, "notes": ["The slab has no spin, so any moment that Ni would take up at the face is left out.", "The surface stress is rough: in our test on one face of a metal, it went from 0.8 to 1.9 N/m with the mesh and the thickness.", "The cut leaves half of one plane on each side, and a face that ends in a whole plane can have very different values.", "The cut breaks 46.6 Ni–Zn (2.48 Å), 11.6 Ni–Ni (2.69 Å) and 11.6 Zn–Zn (2.69 Å) bonds per nm², for the two new faces together.", "The slab is bare and stoichiometric. A learned potential (PET-OMat) chose its cut and starting positions, from which r²SCAN relaxed it. A reconstruction may have been missed, and no other thickness was tried."], "caution": "The crystal's structure or ground state is in some doubt; see the notes after the results.", "values": {"surface_energy_J_per_m2": 2.03, "work_function_eV": 3.98, "tensile_surface_stress_averaged_over_directions_N_per_m": 1.7, "outer_atoms_move_out_from_slab_middle_A": {"Ni": -0.3}}, "structure": {"cell": {"a": 2.692, "c": 3.192}, "sites": [["Ni", "1a", 0, 0, 0], ["Zn", "1d", 0.5, 0.5, 0.5]], "relaxed_in": "r²SCAN", "starting_structure": "a measured one from the Crystallography Open Database", "slab": {"atoms": 24, "thickness_A": 16.1, "surface_cell": {"a": 2.69, "b": 6.38, "gamma": 90.0}}}, "ground_state": {"method": "r²SCAN", "program": "dft", "energy_above_hull_meV_per_atom": 0, "magnetic_order": "none"}, "notes_on_the_results": {"notes": ["Another cut of this face gives 2.12 J/m², as the mean of its two sides.", "The remaining notes are on the crystal's structure and ground state.", "Its volume ends 5% smaller than in the measured structure from which it began, which is beyond the usual error."]}, "run_times": {"this_property": ["The learned potential PET-OMat, first guess at the structure, which DFT may not use (2 atoms): 7 s on 4 vCPUs (AMD EPYC).", "The learned potential PET-OMat, screening and relaxations of candidate slabs, 3 runs (at most 112 atoms): from 17 s (1 face) to 73 s (12 faces) on 16 vCPUs (AMD EPYC), summing to 1.9 min.", "r²SCAN relaxation in a fixed cell, 5 runs (cell with vacuum): from 10 s (10 atoms, 196 k-points, 4 steps) to 26 s (24 atoms, 84 k-points, 4 steps) on 16 vCPUs (AMD EPYC), summing to 98 s.", "r²SCAN single point, 4 runs (cell with vacuum): from 18 s (12 atoms, 357 k-points) to 44 s (16 atoms, 273 k-points) on 16 vCPUs (AMD EPYC), summing to 1.9 min.", "r²SCAN single point, 6 runs: from 10 s (2 atoms, 21×21×21 k-mesh) to 37 s (10 atoms, 441 k-points, cell with vacuum) on 4 vCPUs (AMD EPYC), summing to 2.2 min.", "Together these used 96 vCPU-minutes.", "These runs were for 5 cuts of its faces together."]}}